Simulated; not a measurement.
{"formula": "CsKMgBr4", "space_group": "P2_1/m", "property": "relaxed structure and formation energy", "method": {"name": "r²SCAN+rVV10", "program": "dft"}, "notes": ["A learned potential took the relaxation's first steps, and DFT finished it. No distortion of lower symmetry was looked for, except any that an order of spins or orbitals brings, so the crystal may be unstable against one.", "The hull is built from a list of measured and predicted phases of these elements, in the same method. Most of those were relaxed by a learned potential and then loosely by DFT, which in a few left the potential's cell as it was.", "A label such as Br1 counts that element's sites, in the structure's order.", "The formation energy is relative to bcc Cs, bcc K, hcp Mg and solid Br₂.", "Our list of phases has no other structure of this formula, so none was compared.", "The gap of a halide in r²SCAN+rVV10 is typically 25 to 35% too narrow, by our tests."], "values": {"formation_energy_eV_per_atom": -1.883, "energy_above_hull_meV_per_atom": 45, "cohesive_energy_eV_per_atom": 3.23, "band_gap_eV": 4.83, "gap_is_direct": true, "least_direct_gap_eV": 4.83, "density_g_per_cm3": 3.42, "volume_Å3_per_atom": 35.83, "magnetic_order": "none", "dimensions_of_bonding": 3, "is_polar": false, "nearest_neighbours_Å": {"Mg–Br": 2.47, "K–Br": 3.31, "Cs–Br": 3.52}, "neighbours": {"Cs": "8 Br at 3.52 to 3.87 Å", "K": "9 Br (6 at 3.31 to 3.42 and 3 at 3.99 to 4.00 Å) and 2 Mg at 3.74 and 3.95 Å", "Mg": "4 Br (2 at 2.47 and 2 at 2.48 Å) [MgBr₄ tetrahedron, angles 103 to 114°]", "Br1": "1 Mg at 2.47 Å, 1 K at 3.37 Å and 3 Cs (1 at 3.62 and 2 at 3.87 Å)", "Br2": "1 Mg at 2.47 Å, 4 K (1 at 3.31, 1 at 3.99 and 2 at 4.00 Å) and 1 Cs at 3.52 Å", "Br3": "1 Mg at 2.48 Å, 2 K at 3.35 and 3.42 Å and 2 Cs at 3.71 and 3.78 Å"}, "lowest_mixture_of_other_formulas": [{"formula": "CsMgBr3", "space_group": "P6_3/mmc", "share_of_atoms": 0.714, "formation_energy_eV_per_atom": -1.908, "structure_is_from": "the Materials Project"}, {"formula": "KBr", "space_group": "Fm-3m", "share_of_atoms": 0.286, "formation_energy_eV_per_atom": -1.979, "structure_is_from": "the Materials Project"}], "energy_above_that_mixture_meV_per_atom": 45}, "structure": {"cell": {"a": 7.06, "b": 7.542, "c": 10.076, "beta": 110.79}, "sites": [["Cs", "2e", 0.2052, 0.25, 0.4199], ["K", "2e", 0.2983, 0.25, 0.9616], ["Mg", "2e", 0.7003, 0.25, 0.8], ["Br", "2e", 0.9091, 0.25, 0.6489], ["Br", "2e", 0.8968, 0.25, 0.058], ["Br", "4f", 0.5323, 0.4921, 0.2523]], "relaxed_in": "r²SCAN+rVV10", "before_relaxation": {"source": "a calculated one from the Alexandria database", "space_group": "P2_1/m", "cell": {"a": 7.8, "b": 7.755, "c": 9.888, "beta": 108.16}, "sites": [["Cs", "2e", 0.2271, 0.25, 0.4335], ["K", "2e", 0.2788, 0.25, 0.9468], ["Mg", "2e", 0.7282, 0.25, 0.8153], ["Br", "2e", 0.9136, 0.25, 0.6481], ["Br", "2e", 0.9232, 0.25, 0.0685], ["Br", "4f", 0.4899, 0.5009, 0.2351]]}}, "notes_on_the_results": {"notes": ["No moments survive from a start with parallel spins.", "The band gap is direct, at Γ."], "on_the_method": {"known_error": "On compounds with a large volume per atom in our tests, it missed measured formation enthalpies by 0.06 eV per atom and volumes by 1.7% on average. Its competing phases and elements may have used any of our builds. Put on one zero, their energies agreed within 0.13 meV per atom in nine of ten, but about one magnetic run in fifty ended in another state."}}, "run_times": {"relaxation_and_ground_state": ["The learned potential PET-MAD, first guess at the structure, which DFT may not use (14 atoms): 10 s on 4 vCPUs (AMD EPYC).", "r²SCAN+rVV10 single point (14 atoms, 3×3×3 k-mesh, spin-polarised): 9 s on 16 vCPUs (Intel Xeon).", "r²SCAN+rVV10 relaxation, 3 runs (14 atoms): from 7 s (24 k-points, 2 steps) to 19 s (3×3×3 k-mesh, 13 steps) on 16 vCPUs (Intel Xeon), summing to 35 s.", "r²SCAN+rVV10 single point with band energies (14 atoms, 24 k-points, bands at 55 k-points): 7 s on 16 vCPUs (AMD EPYC).", "r²SCAN+rVV10 single point with band energies (14 atoms, 24 k-points, bands at 5 k-points): 7 s on 4 vCPUs (AMD EPYC).", "Together these used 15 vCPU-minutes."]}}